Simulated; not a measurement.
{"material": "Hf0.5Zr0.5O2 with Si on 6.25% of the cation sites, as a (111) film at -2% biaxial strain", "wanted": "its permittivity, stiffness and piezoelectric constants", "series": ["Hf0.5Zr0.5O2 with 2 Si on cation sites, in a cell of 32 formula units, as a (111) film: the strain changes", "Fluorite oxides with 2 Si on cation sites, in a cell of 32 formula units, as a (111) film at -2% strain: the host changes", "Hf0.5Zr0.5O2 with 2 X on cation sites, in a cell of 32 formula units, as a (111) film at -2% strain: the element X changes", "Hf0.5Zr0.5O2 with n Si on cation sites, in a cell of 32 formula units, as a (111) film at -2% strain: the number n changes"], "method": "Plane-wave PAW DFT in our DFT code, at 0 K, in a neutral periodic cell of 32 formula units, Hf15Zr15Si2O64, with a smooth cutoff centred at 570 eV (510 in HSE06). Structures were searched with the learned potential PET-MAD, and relaxed on the forces of r²SCAN+rVV10. The cations are in one fixed quasi-random arrangement. The search for the tetragonal phase leans against forms in which Hf and Zr lose their eighth bond, so such a form can lie lower. The film is a bulk cell with no surfaces, whose plane is held at this strain from the same composition's stress-free polar phase (positive is tensile). It can stretch and shear out of that plane. The other phases are clamped to that plane, each in the lowest of the orientations that fit it best. One that wasn't found may last in an orientation that fits less well. Values in r²SCAN, PBEsol and LDA are each relaxed again in that functional, on its own lattice. Gaps are between the last filled and the first empty level on four k-points that include Γ, after a search for lower electronic states, and HSE06's are on the r²SCAN+rVV10 structures. Optical permittivities and Born charges are by perturbation theory, on k-points that our DFT code refines. The ions' harmonic response, the stiffness and the Berry phases are by finite differences on the k-point (¼, ¼, ¼).", "definitions": "Permittivities are relative and at fixed strain, stiffnesses are at fixed field, and piezoelectric constants are the proper ones. All are those of one domain, with no part from moving walls, hopping defects or a change of phase. Axes 1, 2 and 3 are x, y and z, which lie along or near each cell's a, b and c. In the polar phase a is the long axis, and c points along the polarisation as counted from the fluorite structure. The tetragonal phase has a cell like the fluorite's, and its fourfold axis is that of its largest shift, which is usually a. d33f is along the normal of the film, with the plane across it clamped. A mean is a third of the trace. Stiffnesses are the slopes of the stress in the strained state, and C13 is that of σ3. The effective polar frequency is that at which one vibration with all the Born charges' strength would give the ions' part of the permittivity. The shifts are means along axis 3, for a field or a strain along it, and linearity is tested only there. Coordinations are Hoppe's effective ones.", "known_errors": ["Mean errors of r²SCAN+rVV10 against measurements at room temperature, with marks that were set beforehand: monoclinic and polar fluorites' static permittivity, 17% on 4 values (mark 25%); bulk yttria-stabilised zirconia's static permittivity, 21% on 4 values (mark 20%) and 44% on 1 change with doping, which misses; doped tetragonal and cubic films' static permittivity, 41% on 6 values (mark 25%), which misses; yttria-stabilised zirconia's optical permittivity, 9% on 1 value (mark 10%).", "For HfO2 and its alloys alone, the sizes were off by these amounts: static permittivity −31 to +145% (8 values).", "For ZrO2 and its alloys alone, the sizes were off by these amounts: static permittivity −11 to +27% (6 values); optical permittivity +9% (1 value).", "Laboratories differ by up to about half on these permittivities. Stiffnesses, piezoelectric constants, strained films and uncompensated vacancies weren't checked against measurements.", "Against denser k-meshes, in one or two doped cells, the semilocal permittivities, stiffnesses and e33 moved by 0.2% at most, and the shears' e by under 2%, but the one k-point splits tetragonal HfO2's two equal principal values by up to 6%.", "In 16 polar cells VASP, along our DFT code's patterns of shifts, differed on average by 2.9% in the ions' part of ε33, 3.7% in e33 and 0.6% in C33.", "In 3 doped hafnias, the standard deviation between two or three quasi-random arrangements was 0 to 2% in the monoclinic phase's mean static permittivity, 1 to 5% in the polar one's, 18 to 39% in the tetragonal one's and 7 to 43% in e33.", "In 5 doped zirconias, the standard deviation between two or three quasi-random arrangements was 0 to 1% in the monoclinic phase's mean static permittivity, 1 to 10% in the polar one's, 2 to 7% in the tetragonal one's and 3 to 32% in e33."], "doubts": ["Some of these results are doubtful; see the notes after them."], "phases": {"polar orthorhombic (Pca2₁)": {"mean_static_permittivity": {"r²SCAN+rVV10": 26.9, "r²SCAN": 29.4, "PBEsol": 28.1, "LDA": 27.9}, "static_permittivity_normal_to_the_film": {"r²SCAN+rVV10": 29.1, "r²SCAN": 33.3, "PBEsol": 30.5, "LDA": 30.8}, "static_permittivity_11_22_33": {"r²SCAN+rVV10": [18.9, 27.2, 34.4], "r²SCAN": [19.4, 29.8, 38.9], "PBEsol": [20.1, 29.1, 35.2], "LDA": [19.1, 28.2, 36.2]}, "mean_optical_permittivity": {"r²SCAN+rVV10": 4.8, "r²SCAN": 4.77, "PBEsol": 5.22, "LDA": 5.23}, "e33_C_per_m2": {"r²SCAN+rVV10": -2.41, "r²SCAN": -2.22, "PBEsol": -2.28, "LDA": -2.61}, "e31_C_per_m2": {"r²SCAN+rVV10": -1.94, "r²SCAN": -2.33, "PBEsol": -1.83, "LDA": -1.05}, "e32_C_per_m2": {"r²SCAN+rVV10": -2.08, "r²SCAN": -2.15, "PBEsol": -2.01, "LDA": -2.03}, "e15_C_per_m2": {"r²SCAN+rVV10": -0.34, "r²SCAN": -0.45, "PBEsol": -0.31, "LDA": -0.15}, "e24_C_per_m2": {"r²SCAN+rVV10": 0.97, "r²SCAN": 0.87, "PBEsol": 1.06, "LDA": 1.28}, "d33f_pm_per_V": {"r²SCAN+rVV10": -11.97, "r²SCAN": -20.38, "PBEsol": -11.58, "LDA": -8.46}, "C11_C22_C33_GPa": {"r²SCAN+rVV10": [339, 401, 392], "r²SCAN": [301, 396, 388], "PBEsol": [327, 382, 375], "LDA": [381, 404, 391]}, "C23_C13_C12_GPa": {"r²SCAN+rVV10": [146, 113, 148], "r²SCAN": [146, 95, 135], "PBEsol": [141, 112, 143], "LDA": [150, 139, 169]}, "C44_C55_C66_GPa": {"r²SCAN+rVV10": [83, 45, 101], "r²SCAN": [81, 28, 86], "PBEsol": [77, 39, 98], "LDA": [80, 48, 108]}, "gap_eV": {"r²SCAN+rVV10": 4.58, "r²SCAN": 4.59, "PBEsol": 4.03, "LDA": 4.04, "HSE06": 5.72}, "lattice_constants_A": {"r²SCAN+rVV10": [5.262, 4.975, 5.011], "r²SCAN": [5.291, 4.985, 5.028], "PBEsol": [5.252, 4.969, 5.004], "LDA": [5.196, 4.931, 4.96]}, "what_explains_them_in_r²SCAN+rVV10": {"angles_deg": [88.6, 88.4, 88.6], "volume_per_cation_site_A3": 32.76, "density_g_per_cm3": 8.119, "by_element": {"Si": {"coordination": 5.2, "bond_A": 1.787, "bader_charge_e": 3.31, "mean_born_charge_e": 4.38, "shift_against_O_pm_per_MV_per_cm": 3.54, "shift_against_O_pm_per_percent_of_strain": -0.07}, "Hf": {"coordination": 6.3, "bond_A": 2.102, "bader_charge_e": 2.72, "mean_born_charge_e": 5.22, "shift_against_O_pm_per_MV_per_cm": 11.24, "shift_against_O_pm_per_percent_of_strain": -1.53}, "Zr": {"coordination": 6.5, "bond_A": 2.123, "bader_charge_e": 2.69, "mean_born_charge_e": 5.3, "shift_against_O_pm_per_MV_per_cm": 12.64, "shift_against_O_pm_per_percent_of_strain": -1.66}, "O": {"coordination": 3.1, "bond_A": 2.075, "bader_charge_e": -1.37, "mean_born_charge_e": -2.6}}, "mean_stress_in_the_plane_GPa": -6.6, "anions'_mean_polar_shift_A": 0.221, "effective_polar_frequency_per_cm": 283, "ions'_part_of_the_permittivity_33": {"linear": 29.6, "between fields of ±1 MV/cm": 242.0}, "with_the_ions_clamped": {"e33_C_per_m2": 0.54, "C33_GPa": 476}, "ions'_part_of_e33_C_per_m2": {"linear": -2.95, "between strains of ±0.5%": -2.96}}}, "tetragonal (P4₂/nmc)": {"orientation": "It has its fourfold axis at about 55° to the film's normal.", "mean_static_permittivity": {"r²SCAN+rVV10": 28.9, "r²SCAN": 27.0, "PBEsol": 29.9, "LDA": 29.2}, "static_permittivity_normal_to_the_film": {"r²SCAN+rVV10": 27.7, "r²SCAN": 24.9, "PBEsol": 27.5, "LDA": 32.6}, "static_permittivity's_principal_values": {"r²SCAN+rVV10": [19.1, 27.7, 39.9], "r²SCAN": [19.4, 25.6, 36.1], "PBEsol": [20.1, 28.0, 41.7], "LDA": [19.2, 30.4, 37.9]}, "mean_optical_permittivity": {"r²SCAN+rVV10": 4.77, "r²SCAN": 4.74, "PBEsol": 5.17, "LDA": 5.19}, "gap_eV": {"r²SCAN+rVV10": 4.67, "r²SCAN": 4.67, "PBEsol": 4.15, "LDA": 4.15, "HSE06": 5.84}, "lattice_constants_A": {"r²SCAN+rVV10": [5.086, 5.047, 5.211], "r²SCAN": [5.105, 5.061, 5.24], "PBEsol": [5.084, 5.045, 5.208], "LDA": [5.035, 5.004, 5.143]}, "share_of_Hf_and_Zr_with_eight_bonds_of_those_that_vacancies_allow": {"r²SCAN+rVV10": 0.47, "r²SCAN": 0.27, "PBEsol": 0.37, "LDA": 0.53}, "what_explains_them_in_r²SCAN+rVV10": {"angles_deg": [85.7, 88.2, 89.8], "volume_per_cation_site_A3": 33.34, "density_g_per_cm3": 7.979, "by_element": {"Si": {"coordination": 4.0, "bond_A": 1.668, "bader_charge_e": 3.31, "mean_born_charge_e": 3.91, "shift_against_O_pm_per_MV_per_cm": 0.46}, "Hf": {"coordination": 6.3, "bond_A": 2.114, "bader_charge_e": 2.73, "mean_born_charge_e": 5.22, "shift_against_O_pm_per_MV_per_cm": 0.54}, "Zr": {"coordination": 6.7, "bond_A": 2.145, "bader_charge_e": 2.69, "mean_born_charge_e": 5.28, "shift_against_O_pm_per_MV_per_cm": 0.69}, "O": {"coordination": 3.0, "bond_A": 2.072, "bader_charge_e": -1.38, "mean_born_charge_e": -2.58}}, "mean_stress_in_the_plane_GPa": -0.2, "anions'_mean_tetragonal_shift_along_a_b_c_A": [0.01, 0.05, 0.33], "effective_polar_frequency_per_cm": 265, "ions'_part_of_the_permittivity_33": {"linear": 15.7, "between fields of ±1 MV/cm": 15.7}}}, "monoclinic (P2₁/c)": {"orientation": "It has its long axis (when stress-free) at about 55° to the film's normal, its twofold axis at about 55° to the film's normal and the normal within its acute angle.", "mean_static_permittivity": {"r²SCAN+rVV10": 22.1, "r²SCAN": 22.0, "PBEsol": 22.5, "LDA": 23.1}, "static_permittivity_normal_to_the_film": {"r²SCAN+rVV10": 20.1, "r²SCAN": 20.3, "PBEsol": 20.7, "LDA": 20.1}, "static_permittivity's_principal_values": {"r²SCAN+rVV10": [15.9, 21.7, 28.8], "r²SCAN": [16.0, 21.9, 28.2], "PBEsol": [16.6, 22.1, 28.8], "LDA": [16.4, 21.4, 31.4]}, "mean_optical_permittivity": {"r²SCAN+rVV10": 4.65, "r²SCAN": 4.62, "PBEsol": 5.04, "LDA": 5.06}, "gap_eV": {"r²SCAN+rVV10": 4.59, "r²SCAN": 4.56, "PBEsol": 4.06, "LDA": 4.1, "HSE06": 5.75}, "lattice_constants_A": {"r²SCAN+rVV10": [5.015, 5.144, 5.358], "r²SCAN": [5.028, 5.159, 5.38], "PBEsol": [5.011, 5.14, 5.355], "LDA": [4.971, 5.098, 5.297]}, "what_explains_them_in_r²SCAN+rVV10": {"angles_deg": [83.2, 87.3, 89.5], "volume_per_cation_site_A3": 34.27, "density_g_per_cm3": 7.761, "by_element": {"Si": {"coordination": 4.9, "bond_A": 1.739, "bader_charge_e": 3.31, "mean_born_charge_e": 4.14, "shift_against_O_pm_per_MV_per_cm": 0.34}, "Hf": {"coordination": 6.3, "bond_A": 2.108, "bader_charge_e": 2.73, "mean_born_charge_e": 5.19, "shift_against_O_pm_per_MV_per_cm": 0.46}, "Zr": {"coordination": 6.2, "bond_A": 2.118, "bader_charge_e": 2.69, "mean_born_charge_e": 5.26, "shift_against_O_pm_per_MV_per_cm": 0.52}, "O": {"coordination": 3.0, "bond_A": 2.07, "bader_charge_e": -1.37, "mean_born_charge_e": -2.58}}, "mean_stress_in_the_plane_GPa": -1.3, "effective_polar_frequency_per_cm": 311, "ions'_part_of_the_permittivity_33": {"linear": 12.3, "between fields of ±1 MV/cm": 12.3}}}}, "changes": {"from": "Hf0.5Zr0.5O2 with Si on 6.25% of the cation sites, as a (111) film at 0% biaxial strain", "the polar phase's static permittivity normal to the film": {"r²SCAN+rVV10": 3.9, "r²SCAN": 7.2, "PBEsol": 3.9, "LDA": 5.1, "methods_agree_on_the_sign": "yes"}, "the polar phase's e33, in C/m²": {"r²SCAN+rVV10": -0.74, "r²SCAN": -0.5, "PBEsol": -0.67, "LDA": -0.99, "methods_agree_on_the_sign": "yes"}, "the polar phase's d33 with its plane clamped, in pm/V": {"r²SCAN+rVV10": -8.02, "r²SCAN": -13.79, "PBEsol": -7.92, "LDA": -6.57, "methods_agree_on_the_sign": "yes"}, "the tetragonal phase's static permittivity normal to the film, with its fourfold axis at about 55° to the film's normal": {"r²SCAN+rVV10": -7.5, "r²SCAN": -12.1, "PBEsol": -8.2, "LDA": -0.8, "methods_agree_on_the_sign": "yes", "note": "In at least one method the other case's tetragonal cell is far from its pure phase."}}, "r²SCAN+rVV10_structure_of_the_polar_phase": {"cell_A": [[10.523, 0.103, 0.137], [0.147, 9.948, 0.137], [0.147, 0.103, 10.02]], "fractional_positions": {"Si": "0.9750 0.0170 0.9976; 0.7832 0.4960 0.7302", "Hf": "0.9822 0.9930 0.5020; 0.0224 0.7666 0.2494; 0.9929 0.5021 0.4986; 0.0101 0.2529 0.7468; 0.7366 0.7587 0.4961; 0.7395 0.2651 0.5126; 0.5086 0.7437 0.7442; 0.5244 0.7567 0.2493; 0.4756 0.4859 0.0059; 0.4803 0.4992 0.4986; 0.5122 0.2588 0.7542; 0.2778 0.9890 0.2505; 0.2322 0.7558 0.0000; 0.2308 0.7640 0.5059; 0.2286 0.2485 0.9992", "Zr": "0.0085 0.7672 0.7636; 0.9809 0.4955 0.9972; 0.0160 0.2539 0.2519; 0.7585 0.9853 0.7544; 0.7690 0.9956 0.2368; 0.7272 0.7274 0.9755; 0.7692 0.4884 0.2581; 0.7306 0.2642 0.0002; 0.4999 0.9963 0.9952; 0.4889 0.9915 0.5039; 0.5227 0.2593 0.2633; 0.2619 0.9906 0.7588; 0.2561 0.4897 0.7503; 0.2612 0.4883 0.2522; 0.2367 0.2538 0.4987", "O": "0.8538 0.8527 0.8771; 0.8825 0.8551 0.6222; 0.8662 0.8560 0.3677; 0.9351 0.8990 0.1185; 0.9148 0.5936 0.8160; 0.8137 0.5904 0.5831; 0.9317 0.5964 0.3272; 0.8221 0.5962 0.0856; 0.8321 0.3780 0.8604; 0.8914 0.3735 0.6303; 0.8712 0.3548 0.3806; 0.8867 0.3525 0.1196; 0.9330 0.0905 0.8434; 0.8276 0.1042 0.5960; 0.9312 0.0927 0.3297; 0.8305 0.0957 0.0621; 0.6054 0.8679 0.8655; 0.6371 0.8919 0.6216; 0.6172 0.8951 0.3687; 0.6639 0.8725 0.1149; 0.6794 0.6143 0.8068; 0.5647 0.6624 0.5633; 0.6843 0.6548 0.3273; 0.5637 0.6489 0.0694; 0.5854 0.3630 0.8988; 0.6587 0.3978 0.6564; 0.6195 0.3945 0.3924; 0.6359 0.3946 0.1365; 0.6671 0.1359 0.8450; 0.5734 0.1622 0.5781; 0.6911 0.1592 0.3359; 0.5836 0.1403 0.1009; 0.3593 0.8518 0.8776; 0.3827 0.8528 0.6283; 0.3703 0.8506 0.3783; 0.4125 0.8664 0.1264; 0.4221 0.5862 0.8256; 0.3171 0.5955 0.5769; 0.4329 0.5887 0.3180; 0.3122 0.5902 0.0773; 0.3485 0.3550 0.8773; 0.3904 0.3593 0.6275; 0.3670 0.3595 0.3807; 0.3855 0.3470 0.1302; 0.4284 0.0897 0.8216; 0.3188 0.0881 0.5768; 0.4327 0.0942 0.3319; 0.3250 0.0894 0.0695; 0.0940 0.9088 0.9068; 0.1303 0.8962 0.6394; 0.1175 0.8979 0.3847; 0.1730 0.8632 0.1510; 0.1695 0.6594 0.8298; 0.0666 0.6614 0.5834; 0.1777 0.6518 0.3394; 0.0633 0.6543 0.0765; 0.0972 0.3874 0.8696; 0.1383 0.3911 0.6214; 0.1139 0.3899 0.3732; 0.1342 0.3854 0.1207; 0.1804 0.1631 0.8170; 0.0664 0.1577 0.5719; 0.1858 0.1581 0.3176; 0.0666 0.1330 0.0666"}}, "notes_on_the_results": {"doubts": ["The polar phase's ions don't respond linearly to fields of ±1 MV/cm in r²SCAN+rVV10, so its linear values may hold only for much smaller ones.", "In every method the tetragonal cell has distorted with the cell's own period, and only 27 to 53% of the Hf and Zr that could have eight bonds keep them. That can halve its permittivity.", "In every method the monoclinic cell lies 34 to 39% of the way from the pure phase to the tetragonal phase, so its permittivity can be far from an undistorted one's."]}, "run_times": ["one phase's search with PET-MAD, and its r²SCAN+rVV10 relaxations in our DFT code, 3 runs (96 atoms): 593 to 823 s each on 4 vCPUs (AMD EPYC).", "one phase's search with PET-MAD, and its r²SCAN+rVV10 relaxations in our DFT code, 3 runs (96 atoms): 344 to 672 s each on 8 vCPUs (AMD EPYC).", "one phase's r²SCAN+rVV10 relaxations in our DFT code as a clamped film, with starts and steps from PET-MAD, 3 runs (96 atoms): 361 to 1,237 s each on 8 vCPUs (Intel Xeon).", "r²SCAN+rVV10 relaxations and responses to fields and strains, for 3 phases, in our DFT code (96 atoms): 6,856 s on 16 vCPUs (Intel Xeon).", "the phases relaxed again in r²SCAN, in our DFT code, with steps from PET-MAD (96 atoms): 870 s on 8 vCPUs (Intel Xeon).", "r²SCAN relaxations and responses to fields and strains, for 3 phases, in our DFT code (96 atoms): 3,271 s on 16 vCPUs (Intel Xeon Platinum 8488C).", "the phases relaxed again in PBEsol, in our DFT code, with steps from PET-MAD (96 atoms): 451 s on 8 vCPUs (Intel Xeon).", "PBEsol relaxations and responses to fields and strains, for 3 phases, in our DFT code (96 atoms): 2,311 s on 16 vCPUs (Intel Xeon).", "the phases relaxed again in LDA, in our DFT code, with steps from PET-MAD (96 atoms): 544 s on 8 vCPUs (Intel Xeon).", "LDA relaxations and responses to fields and strains, for 3 phases, in our DFT code (96 atoms): 2,694 s on 16 vCPUs (Intel Xeon).", "HSE06 single points in our DFT code, with a search for lower electronic states (96 atoms): 1,373 s on 16 vCPUs (Intel Xeon)."]}